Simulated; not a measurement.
{"formula": "Ta3N5", "space_group": "Cmcm", "property": "point defect", "of": {"defect": "interstitial Li"}, "method": {"name": "r²SCAN supercell at one k-point, searched from several starting structures in PBEsol, corrected for its size, and set against HSE06's band edges, with the energies of the states that are stable or nearly so from a larger supercell of 160 atoms", "program": "VASP 6.6.1, with our DFT code for the band edges and the permittivity, and pydefect 0.10.1 for the correction", "known_error": "This sort of defect wasn't checked systematically, but donors' levels deeper than 0.1 eV were 0.4 eV from measured ones on average, and anion vacancies' 0.6 eV; formation energies were 0.5 eV off for Schottky and Frenkel pairs, nearly all in halides, and a like calculation of neutral oxygen vacancies was 0.8 eV off; those tests had no larger supercell."}, "notes": ["Charges from +1 to −1 were calculated, in a supercell of 80 atoms whose images lie 10.3 Å apart. There, at one mean-value k-point, away from Γ, VASP relaxed 13 defect structures with PBEsol, and then, with r²SCAN, the best at each charge that the defect held. A relaxation stops, often at its first step in the second functional, once it is predicted to gain under 4 meV more in the first or 8 meV in the second, and that gain is counted. One that runs out of steps may have up to 50 meV left. The size correction (after Kumagai and Oba) uses a static permittivity of 33 to 56 by axis.", "Only its likeliest places were calculated, so a lower one may have been missed. Only the nearest neighbours are listed, so longer bonds may be left out.", "The remaining notes are on the crystal's structure and ground state.", "The gap in r²SCAN is typically 20 to 30% too narrow, by our tests."], "structure": {"cell": {"a": 3.873, "b": 10.26, "c": 10.296}, "sites": [["Ta", "4c", 0, 0.1968, 0.25], ["Ta", "8f", 0, 0.1334, 0.56], ["N", "4c", 0, 0.7631, 0.25], ["N", "8f", 0, 0.047, 0.1188], ["N", "8f", 0, 0.3079, 0.0741]], "relaxed_in": "r²SCAN", "starting_structure": "a measured one from the Crystallography Open Database"}, "values": {"host_band_gap_eV": 2.24, "stable_charges": [1, 0], "transition_levels": [{"charges": "+1/0", "above_valence_band_eV": 2.23, "below_conduction_band_eV": 0.0, "kind": "shallow donor"}], "formation_energy_with_fermi_level_at_valence_band_top_eV": {"+1": -1.33, "0": 0.91}, "formation_energy_with_fermi_level_in_mid_gap_eV": -0.21, "growth_for_these_energies": {"chemical_potentials_from_elements_at_0_K_eV": {"Li": -1.86}, "in_equilibrium_with": ["solid TaN from the Materials Project", "solid LiTa₃N₄ from the Materials Project"]}}, "ground_state": {"method": "r²SCAN", "program": "our DFT code", "energy_above_hull_meV_per_atom": 0, "magnetic_order": "none"}, "notes_on_the_results": {"notes": ["Aligned by the mean electrostatic potential, HSE06's valence-band top lies 0.43 eV below r²SCAN's, and its conduction-band bottom 0.22 eV above r²SCAN's, whose gap is 1.58 eV with the supercell's settings. These values leave out spin–orbit coupling, which hardly changes the ground state's gap. Unless it is said below, a deep level stays put while those edges move, so its depth changes by that edge's shift.", "With r²SCAN, VASP also relaxed the states that are stable or nearly so in a larger supercell, of 160 atoms whose images lie 12.9 Å apart, and corrected them likewise. That changed their energies by −0.01 eV at +1. The results include those changes, while the structures and any other state's energy are the first cell's. Counting from the valence-band top, the first cell alone gave (+1/0) shallow, under 0.01 eV from the conduction-band bottom by a hydrogen-like model.", "The level (+1/0) is shallow: no deeper state of its electron was found by a search that began in PBEsol, and a hydrogen-like model with a calculated band mass of 0.46 free-electron masses binds it by under 0.01 eV.", "At a charge of +1, it has 7 N at 2.27 to 2.69 Å.", "By these energies the crystal can't form from N₂ at 1000 K and 1 bar (−1.03 eV for N), so the growth that needs the least of that gas is taken, whether or not it is the best. From its element at 0 K, whatever else that would form, it costs 1.86 eV less.", "With the Fermi level less than 1.33 eV above the valence-band top its energy is below zero, so it would form until it had pushed the Fermi level back."]}, "run_times": {"this_property": ["Our DFT code, r²SCAN single point (16 atoms, 48 k-points): 7 s on 4 vCPUs (AMD EPYC).", "Our DFT code, HSE06 single point with band energies (16 atoms, 81 k-points, bands at 10 k-points): 2.4 min on 16 vCPUs (AMD EPYC).", "Our DFT code, r²SCAN single point with band energies (16 atoms, 96 k-points, bands at 4 k-points): 10 s on 4 vCPUs (AMD EPYC).", "Our DFT code, r²SCAN DFPT Γ-point phonons, permittivity and Born charges with their ground state (16 atoms, 80 k-points, further k-points of its own for the field's response): 58 s on 16 vCPUs (Intel Xeon).", "pydefect, finite-size charge corrections, 16 runs: 2 to 3 s each on 4 vCPUs (AMD EPYC), summing to 40 s.", "Its runs, timed or not, include those on the perfect crystal, and any on an element, but not those behind its hull of competing phases."]}}